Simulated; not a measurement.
{"material": "amorphous Sb₃₅Ge₇S₅₀Se₈", "nominal_atomic_percent": {"Ge": 7.0, "S": 50.0, "Sb": 35.0, "Se": 8.0}, "how_its_cells_were_made": "A learned potential (a NEP) cooled 6 melts of about 100 atoms (starting temperature 1200 K) at 0.7 K/ps, under 0.3 GPa, and another, PET-MAD, annealed them. VASP, in r²SCAN+rVV10 without spin, then relaxed each glass's atoms and volume at 0 K. The melts were cooled under a load, which was chosen to bring six trial glasses near their measured densities. So fast a quench leaves more disorder than a real glass has, and the composition may really crystallise or unmix.", "cell": "Number 3 of 6. One cell's values scatter about the glass's.", "atoms_in_the_cell": {"Ge": 7, "S": 49, "Sb": 34, "Se": 8}, "structure": {"method": "A learned potential's quench, last relaxed in r²SCAN+rVV10 by our DFT code.", "cubic_cell_side_angstrom": 14.078, "positions_angstrom": {"Ge": [[12.13, 4.82, 12.12], [0.68, 10.33, 9.01], [0.01, 7.83, 3.86], [4.36, 1.39, 5.59], [9.54, 10.6, 11.62], [4.8, 4.99, 1.04], [8.6, 7.9, 2.93]], "S": [[12.59, 0.18, 3.56], [7.3, 13.43, 0.03], [6.16, 2.73, 5.7], [9.15, 10.05, 3.17], [12.7, 13.03, 6.89], [5.9, 9.67, 7.25], [9.29, 3.9, 7.96], [7.85, 3.98, 10.88], [3.55, 6.62, 0.29], [2.48, 11.05, 7.91], [11.89, 4.51, 0.22], [7.6, 11.54, 11.01], [10.91, 12.31, 12.07], [2.29, 10.97, 12.81], [1.7, 0.44, 12.8], [10.11, 0.36, 8.87], [3.02, 2.4, 9.62], [3.73, 6.44, 5.83], [11.93, 3.03, 10.83], [4.1, 13.0, 10.35], [12.45, 5.93, 8.22], [6.74, 12.48, 5.19], [1.69, 9.22, 4.42], [5.29, 5.14, 3.2], [6.88, 7.29, 11.85], [1.95, 12.87, 4.97], [6.62, 4.37, 13.99], [10.39, 6.91, 2.02], [9.84, 1.73, 14.05], [5.63, 9.44, 3.57], [6.93, 7.7, 1.26], [12.2, 8.91, 4.31], [10.69, 6.42, 11.59], [4.62, 13.95, 7.23], [9.19, 9.47, 13.55], [10.16, 9.27, 10.01], [0.05, 5.87, 4.89], [13.95, 7.66, 1.65], [3.81, 12.06, 1.91], [12.75, 2.55, 7.17], [3.33, 3.27, 0.95], [1.3, 8.59, 10.15], [2.45, 5.62, 8.97], [4.46, 0.77, 3.49], [2.38, 2.19, 6.25], [14.04, 12.08, 10.19], [0.57, 2.81, 2.69], [5.07, 1.78, 12.51], [9.57, 10.89, 6.79]], "Sb": [[13.64, 3.99, 9.16], [8.26, 6.3, 13.64], [11.77, 8.98, 1.83], [12.22, 2.1, 0.43], [13.31, 11.63, 12.53], [12.26, 2.58, 3.29], [5.7, 0.83, 10.35], [5.75, 5.18, 11.22], [11.26, 11.33, 8.53], [2.74, 2.56, 12.12], [8.69, 5.79, 9.35], [7.66, 6.47, 5.01], [2.24, 13.85, 2.77], [9.24, 0.89, 6.61], [9.55, 13.66, 1.1], [6.79, 9.84, 13.99], [10.93, 4.94, 6.47], [0.15, 11.23, 4.53], [2.3, 10.28, 1.15], [7.01, 11.17, 2.5], [6.71, 3.02, 3.29], [1.96, 4.63, 3.89], [4.83, 10.9, 5.44], [3.69, 13.04, 12.82], [12.54, 0.63, 8.65], [4.16, 4.69, 7.49], [10.78, 13.2, 4.93], [1.58, 5.12, 1.03], [12.66, 7.83, 10.55], [2.43, 0.48, 8.19], [4.05, 9.28, 8.87], [8.08, 13.84, 11.8], [2.15, 7.58, 7.5], [7.79, 12.52, 7.39]], "Se": [[8.84, 4.42, 3.9], [9.66, 7.26, 6.49], [5.97, 6.3, 8.76], [13.0, 9.12, 12.86], [0.14, 11.63, 1.87], [0.12, 5.81, 11.57], [13.0, 9.6, 7.57], [8.82, 0.54, 3.35]]}}, "density": {"method": "The volume that VASP's r²SCAN+rVV10 gave after the learned potential's quench.", "known_error": "It was about 4% under the measured density in 32 chalcogenide glasses and films.", "g_per_cm3": 4.08}, "thermal_conductivity": {"method": "Calculated by the harmonic theory of Allen and Feldman, in r²SCAN+rVV10 without spin, by our plane-wave PAW DFT code. That relaxed the cell's atoms again at its volume, to 0.003 eV/Å, and found its force constants by perturbation theory, at 300 eV and Γ. They were interpolated to 4×4×4 wavevectors, with the long-ranged forces of the Born charges. A mode's diffusivity sums its couplings to the others by the heat flux, and we gave that sum's delta function a Gaussian's standard deviation of 0.48 meV, which is four spacings of the lower half of the modes. The modes have Bose–Einstein statistics, and the structure is frozen at every temperature. Anharmonicity, the long free paths of sound waves, any electrons' heat and a film's interfaces are left out.", "known_error": "It usually reads low, and it failed its check on changes. For about 35 chalcogenide glasses and films at room temperature, it gave a median of about 0.75 of the measured value, and 0.6 to 1.15 for eight in ten. Most bulk selenides read about 0.7, as did Ge₂Sb₂Te₅, the best-measured film, while one laboratory's films and two Te-rich glasses mostly read high. It followed the changes among bulk Ge–Ga–Se glasses, but among like tellurides it did worse than assuming none. Other temperatures are unchecked, and many such glasses soften or crystallise below 600 K.", "cautions": ["Some of these results are doubtful; see the notes after them."], "at_300_k_w_per_m_k": 0.178, "along_x_y_and_z_at_300_k_w_per_m_k": [0.179, 0.172, 0.183], "by_temperature_w_per_m_k": {"100 K": 0.151, "150 K": 0.165, "200 K": 0.172, "250 K": 0.176, "300 K": 0.178, "400 K": 0.181, "500 K": 0.182, "600 K": 0.182}, "notes_on_the_results": {"cautions": ["In this cell, some interpolated modes away from Γ are imaginary, and are left out."]}}, "dielectric_response": {"method": "Perturbation theory in r²SCAN+rVV10 by our DFT code, on one shifted k-point, with the ions' part from the harmonic modes at Γ. One soft mode can dominate that part in a cell.", "known_error": "These weren't checked against measurements, and defect levels in a quenched cell's gap can inflate them. In 99 chalcogenide cells the electronic constant was a median 6% above that of a method in VASP, and the static one 9%.", "electronic_dielectric_constant": 7.76, "static_dielectric_constant": 34.1, "mean_born_charges_e": {"Ge": 2.67, "S": -1.98, "Sb": 2.76, "Se": -1.96}}, "run_times": ["r²SCAN+rVV10 relaxation, perturbation theory with a field and Allen–Feldman sums in our DFT code (98 atoms): 717 s on 16 vCPUs (AMD EPYC)."]}